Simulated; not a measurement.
{"material": "amorphous SiO₂/largely crystalline HfO₂ with an oxide layer of 50% Ca and 50% Zr", "family": "dipole layers between amorphous silica and largely crystalline hafnia", "design": {"dopant": "Zr", "codopant": "Ca", "share": 50}, "added_cations_1e14_per_cm2": {"Ca": 3.63, "Zr": 3.63}, "method": "Learned potentials made this structure. NEP89 quenched the two films, and PET-MAD relaxed them, and then, with every mass set to 25 u, melted the middle of the stack at 5000 K, held it at 3200 K for 4.5 ps, cooled it to 1400 K in 9 ps and then to 100 K, and relaxed it. r²SCAN at 500 eV (PAW, Γ point, dipole correction) then relaxed it for up to 12 steps, towards 0.12 eV/Å. Atoms tagged 0 stayed where the potentials put them, and those tagged 2 moved as one body. The undoped stacks' and crystalline oxides' values were calculated beforehand in the DFT code, with the same PAW files. A threshold shift is the vacuum step of a blank, which is the same stack with a layer of HfO₂, less this stack's.", "check_against_measurements": "This method missed its check: for six elements, differences between mean shifts were 0.32 V off, where 0.25 was allowed and predicting no change gives 0.44. That supports a large change's direction, and not its size. The other quantities are unchecked. No measured shift was compared for Ca. No measured shift was compared for Zr.", "limits": "There is no silicon channel, gate metal or fixed charge, and the layer was put at the interface by hand. The potentials have no explicit long-range electrostatics. PET-MAD's energies favour large dipoles more than r²SCAN's do, so it probably exaggerates differences between layers. The slab's free faces can set its gap. The melt's height is fixed by an assumed volume for each oxide, which the added thickness mostly repeats.", "note": "This is one small glass. Its step scatters from glass to glass by 0.6 to 1.2 V, depending on the layer, so only the mean of many is a prediction. A state's shares are as the DFT code divides it among the atoms, and another division would give other shares.", "zero_of_the_shifts": "The blank only adds HfO₂ to HfO₂, which should shift nothing, yet its vacuum step lies 0.26 ± 0.05 V from that of the stack with no layer, for an unknown cause. So the zero of these shifts is unsure by about that much, and those from the blank were mostly more negative than the measured ones.", "threshold_shift_of_all_cells_V": {"mean": -0.482, "standard_error": 0.075, "cells": 127, "mean_from_the_stack_with_no_layer": -0.213}, "r2SCAN": {"vacuum_step_hafnia_less_silica_eV": -0.507, "slab_gap_eV": 4.52, "highest_filled_state_shares": {"O": 0.94, "Si": 0.01, "Hf": 0.04, "Ca": 0.01, "Zr": 0.0}, "lowest_empty_state_shares": {"O": 0.61, "Si": 0.11, "Hf": 0.13, "Ca": 0.07, "Zr": 0.07}, "threshold_shift_V": -0.638, "largest_force_left_eV_per_angstrom": 0.116, "dopants": {"Ca": {"effective_coordination_number": 4.07, "oxygen_bond_angstrom": 2.341, "share_of_its_oxygens_on_Si": 0.5, "share_of_its_oxygens_on_Hf": 0.33}, "Zr": {"effective_coordination_number": 4.8, "oxygen_bond_angstrom": 2.038, "share_of_its_oxygens_on_Si": 0.33, "share_of_its_oxygens_on_Hf": 0.61}}, "Si_O_Si_bridges": 41, "oxygens_on_one_Si": 14, "O_O_bonds": 0}, "structure_from_the_learned_potentials": {"cell_angstrom": [10.5, 10.5, 29.0], "elements": "O O O O O O O O O Si O O Si Si O Si Si Si O O O O O O O Si O O O O O Si O O O O O O O O O O Si Si Si O Si O O O Si O O O Si Si O O Si Si Si O Si O Si Si O O Si O Si Si O Hf O O Hf Hf Hf O O Hf Hf O O O O Hf O O O O Hf Hf Hf Hf Hf O O O O Hf Hf O O O Hf O Hf O O O Hf Hf O O Hf O O Hf O Hf O O O Hf Hf O O O O O O Hf O O O O O O O O O O O Ca O O Ca Zr O Zr Ca O O Ca Zr O Zr O O O O O", "tags": "01101110110101000101001000100111001000011100110111111101000100000100111121112212122111121122111111222112222212221121222222121221111122122212111111111111111111111111", "positions_angstrom": [[2.528, 2.356, 7.919], [4.918, 8.047, 14.677], [9.927, 0.993, 10.249], [9.384, 2.866, 5.646], [1.42, 4.39, 13.28], [8.682, 5.082, 12.456], [2.935, 9.059, 16.003], [5.701, 1.542, 8.304], [5.601, 4.019, 9.336], [2.442, 8.733, 9.514], [9.777, 0.232, 5.916], [0.21, 6.63, 11.696], [1.121, 2.605, 8.693], [8.448, 1.33, 10.793], [4.651, 5.591, 5.376], [5.046, 5.304, 8.531], [5.757, 1.38, 6.692], [10.398, 10.079, 9.653], [10.267, 6.33, 7.732], [3.79, 4.006, 11.768], [6.161, 8.542, 8.034], [0.676, 4.146, 8.536], [7.262, 9.026, 13.094], [8.3, 8.687, 6.364], [2.06, 7.514, 8.517], [2.782, 2.344, 6.3], [3.077, 3.73, 16.011], [6.246, 7.569, 5.591], [6.214, 5.723, 7.499], [2.234, 8.141, 11.024], [1.478, 10.015, 9.235], [9.161, 6.162, 11.362], [2.756, 3.814, 5.612], [6.211, 10.37, 6.217], [5.346, 2.031, 11.003], [10.495, 1.789, 7.852], [9.468, 9.701, 8.37], [2.093, 6.323, 6.207], [4.251, 1.66, 6.078], [3.965, 9.132, 9.264], [1.47, 2.62, 10.288], [6.008, 8.563, 10.732], [6.706, 8.83, 6.537], [8.045, 3.649, 6.233], [3.874, 7.703, 15.835], [1.261, 1.92, 14.985], [3.29, 5.213, 6.195], [10.321, 9.062, 10.918], [8.631, 2.263, 12.097], [4.815, 6.631, 9.44], [2.332, 2.19, 16.14], [7.625, 2.248, 9.753], [7.825, 10.338, 10.982], [8.247, 7.482, 11.243], [1.117, 7.121, 7.246], [5.023, 3.117, 12.235], [1.428, 1.684, 5.652], [7.371, 4.934, 5.404], [9.78, 4.975, 8.498], [8.064, 3.592, 12.874], [6.162, 5.963, 5.894], [6.855, 2.518, 6.256], [9.676, 9.382, 6.8], [8.59, 4.231, 7.673], [10.389, 1.69, 6.22], [5.291, 8.202, 9.347], [3.717, 4.89, 7.725], [0.492, 8.458, 6.554], [7.388, 8.856, 11.513], [9.259, 5.342, 9.97], [6.019, 2.466, 9.586], [0.815, 8.169, 11.848], [3.37, 8.906, 23.624], [3.383, 4.03, 18.272], [8.653, 0.166, 17.973], [5.068, 5.157, 18.089], [1.621, 2.505, 23.193], [1.622, 7.754, 23.191], [5.252, 2.461, 15.6], [6.873, 6.465, 23.56], [3.386, 0.08, 19.933], [3.37, 5.09, 22.093], [5.122, 7.754, 23.192], [6.549, 3.953, 16.129], [8.559, 5.341, 17.91], [5.109, 2.624, 17.787], [6.877, 5.347, 19.92], [10.375, 10.341, 22.092], [10.407, 7.855, 19.822], [10.455, 2.606, 19.626], [10.369, 3.656, 23.617], [5.12, 9.221, 21.804], [1.646, 1.388, 19.515], [5.135, 1.321, 19.449], [5.024, 6.642, 19.446], [10.357, 9.298, 18.276], [6.832, 3.996, 18.164], [3.332, 7.872, 19.631], [10.372, 6.466, 23.56], [3.373, 1.216, 23.566], [1.622, 3.97, 21.802], [7.066, 9.352, 18.141], [3.275, 9.287, 18.155], [8.624, 9.225, 21.8], [1.624, 1.243, 21.612], [8.625, 6.496, 21.605], [8.621, 2.503, 23.186], [10.372, 8.908, 23.617], [8.627, 1.498, 19.491], [6.869, 3.654, 23.613], [5.118, 1.242, 21.606], [6.873, 1.215, 23.557], [8.592, 6.701, 19.487], [1.563, 6.706, 19.458], [5.121, 6.493, 21.608], [8.518, 3.378, 14.37], [5.12, 2.504, 23.187], [8.621, 3.973, 21.798], [8.627, 1.245, 21.604], [10.371, 5.09, 22.091], [1.624, 6.492, 21.608], [6.872, 10.338, 22.091], [10.353, 0.105, 19.955], [3.372, 3.657, 23.619], [10.436, 4.051, 16.168], [6.87, 5.09, 22.091], [3.372, 10.339, 22.097], [10.31, 5.359, 19.893], [6.835, 2.576, 19.65], [1.426, 7.943, 17.776], [1.653, 5.175, 18.032], [6.66, 7.832, 19.42], [1.624, 9.218, 21.8], [8.623, 7.756, 23.188], [6.922, 0.091, 19.932], [3.371, 6.465, 23.563], [10.372, 1.215, 23.563], [5.119, 3.971, 21.797], [3.335, 5.328, 19.95], [6.872, 8.906, 23.617], [8.634, 2.794, 17.83], [4.518, 2.379, 13.615], [5.144, 10.24, 18.066], [6.456, 0.97, 15.244], [0.99, 8.662, 13.342], [1.92, 4.803, 11.022], [2.765, 6.604, 15.383], [3.631, 1.258, 16.097], [8.552, 5.31, 15.544], [1.032, 8.296, 15.376], [6.474, 3.796, 12.583], [10.312, 4.081, 18.205], [9.473, 1.863, 15.732], [8.719, 8.085, 18.046], [7.101, 8.832, 16.212], [2.151, 2.342, 12.809], [1.43, 4.996, 15.108], [1.624, 10.478, 18.097], [6.261, 9.533, 14.703], [4.475, 7.618, 17.36], [10.352, 9.569, 16.175], [0.066, 6.538, 15.192], [1.705, 2.512, 17.665], [3.371, 2.592, 19.67]]}, "structure_after_r2SCAN": {"cell_angstrom": [10.5, 10.5, 29.0], "elements": "O O O O O O O O O Si O O Si Si O Si Si Si O O O O O O O Si O O O O O Si O O O O O O O O O O Si Si Si O Si O O O Si O O O Si Si O O Si Si Si O Si O Si Si O O Si O Si Si O Hf O O Hf Hf Hf O O Hf Hf O O O O Hf O O O O Hf Hf Hf Hf Hf O O O O Hf Hf O O O Hf O Hf O O O Hf Hf O O Hf O O Hf O Hf O O O Hf Hf O O O O O O Hf O O O O O O O O O O O Ca O O Ca Zr O Zr Ca O O Ca Zr O Zr O O O O O", "tags": "01101110110101000101001000100111001000011100110111111101000100000100111121112212122111121122111111222112222212221121222222121221111122122212111111111111111111111111", "positions_angstrom": [[2.528, 2.356, 7.919], [4.448, 7.796, 14.47], [9.858, 0.953, 10.282], [9.384, 2.866, 5.646], [1.123, 4.185, 13.128], [8.524, 4.991, 12.397], [2.507, 8.774, 15.875], [5.701, 1.542, 8.304], [5.621, 4.022, 9.322], [2.406, 8.719, 9.541], [9.777, 0.232, 5.916], [0.115, 6.56, 11.683], [1.121, 2.605, 8.693], [8.379, 1.264, 10.846], [4.651, 5.591, 5.376], [5.046, 5.304, 8.531], [5.757, 1.38, 6.692], [10.364, 10.059, 9.67], [10.267, 6.33, 7.732], [3.663, 4.097, 11.613], [6.161, 8.542, 8.034], [0.676, 4.146, 8.536], [7.069, 8.884, 13.126], [8.3, 8.687, 6.364], [2.06, 7.514, 8.517], [2.782, 2.344, 6.3], [2.582, 3.454, 15.863], [6.246, 7.569, 5.591], [6.214, 5.723, 7.499], [2.16, 8.108, 11.039], [1.451, 10.013, 9.281], [9.063, 6.094, 11.362], [2.756, 3.814, 5.612], [6.211, 10.37, 6.217], [5.12, 1.99, 10.904], [10.495, 1.789, 7.852], [9.468, 9.701, 8.37], [2.093, 6.323, 6.207], [4.251, 1.66, 6.078], [3.926, 9.125, 9.277], [1.401, 2.551, 10.281], [5.954, 8.559, 10.717], [6.706, 8.83, 6.537], [8.045, 3.649, 6.233], [3.445, 7.421, 15.664], [0.755, 1.736, 14.758], [3.29, 5.213, 6.195], [10.242, 8.988, 10.873], [8.54, 2.2, 12.148], [4.802, 6.634, 9.418], [1.835, 1.913, 15.924], [7.539, 2.196, 9.834], [7.784, 10.275, 11.08], [8.167, 7.424, 11.266], [1.117, 7.121, 7.246], [4.792, 3.108, 12.102], [1.428, 1.684, 5.652], [7.371, 4.934, 5.404], [9.78, 4.975, 8.498], [7.831, 3.535, 12.802], [6.162, 5.963, 5.894], [6.855, 2.518, 6.256], [9.676, 9.382, 6.8], [8.59, 4.231, 7.673], [10.389, 1.69, 6.22], [5.259, 8.202, 9.33], [3.717, 4.89, 7.725], [0.492, 8.458, 6.554], [7.306, 8.79, 11.555], [9.214, 5.312, 9.952], [5.95, 2.454, 9.595], [0.713, 8.098, 11.822], [2.825, 8.553, 23.445], [2.863, 3.691, 18.11], [8.101, -0.19, 17.824], [4.535, 4.825, 17.927], [1.076, 2.153, 23.015], [1.076, 7.402, 23.012], [4.78, 2.221, 15.438], [6.328, 6.112, 23.381], [2.861, -0.267, 19.758], [2.825, 4.738, 21.914], [4.576, 7.401, 23.013], [6.031, 3.698, 15.993], [8.037, 5.01, 17.765], [4.576, 2.293, 17.614], [6.344, 4.998, 19.744], [9.83, 9.988, 21.914], [9.873, 7.512, 19.634], [9.939, 2.256, 19.439], [9.824, 3.303, 23.438], [4.575, 8.868, 21.625], [1.117, 1.04, 19.336], [4.603, 0.991, 19.279], [4.494, 6.296, 19.281], [9.807, 8.964, 18.102], [6.314, 3.67, 18.009], [2.8, 7.518, 19.449], [9.827, 6.114, 23.381], [2.827, 0.863, 23.387], [1.077, 3.617, 21.623], [6.516, 9.007, 18.001], [2.771, 8.954, 18.003], [8.078, 8.872, 21.621], [1.078, 0.89, 21.433], [8.079, 6.143, 21.427], [8.076, 2.151, 23.008], [9.827, 8.555, 23.439], [8.1, 1.155, 19.316], [6.323, 3.301, 23.434], [4.573, 0.889, 21.427], [6.327, 0.862, 23.378], [8.057, 6.366, 19.325], [1.034, 6.364, 19.282], [4.576, 6.14, 21.429], [8.064, 3.318, 14.334], [4.574, 2.152, 23.008], [8.075, 3.62, 21.62], [8.082, 0.892, 21.425], [9.826, 4.737, 21.913], [1.079, 6.139, 21.429], [6.326, 9.985, 21.912], [9.812, -0.24, 19.776], [2.826, 3.304, 23.44], [9.963, 3.827, 16.03], [6.325, 4.737, 21.912], [2.826, 9.986, 21.918], [9.78, 5.013, 19.722], [6.309, 2.229, 19.472], [0.893, 7.599, 17.575], [1.138, 4.843, 17.87], [6.133, 7.485, 19.281], [1.079, 8.866, 21.621], [8.077, 7.404, 23.009], [6.374, -0.254, 19.761], [2.826, 6.112, 23.384], [9.826, 0.862, 23.384], [4.574, 3.618, 21.618], [2.802, 4.982, 19.779], [6.327, 8.553, 23.438], [8.12, 2.46, 17.653], [4.212, 2.339, 13.426], [4.61, 9.939, 17.883], [6.005, 0.739, 15.091], [0.799, 8.58, 13.317], [1.759, 4.79, 11.014], [2.336, 6.314, 15.23], [3.129, 0.987, 15.763], [8.101, 5.222, 15.478], [0.595, 8.037, 15.304], [6.278, 3.735, 12.389], [9.79, 3.748, 18.043], [8.957, 1.648, 15.512], [8.17, 7.733, 17.862], [6.55, 8.54, 16.059], [1.843, 2.159, 12.644], [0.983, 4.741, 14.968], [1.102, 10.12, 17.935], [5.782, 9.304, 14.561], [4.039, 7.311, 17.195], [9.833, 9.273, 16.022], [-0.369, 6.298, 14.971], [1.208, 2.154, 17.46], [2.832, 2.247, 19.503]]}, "run_times": ["melt and quench of 2 cells with the learned potential PET-MAD, 64 runs (164 atoms): 1,963 to 5,732 s each on 4 vCPUs (AMD EPYC, Intel Xeon).", "r²SCAN relaxation, 127 runs (164 atoms): 104 to 916 s each on 16 vCPUs (AMD EPYC, Intel Xeon).", "HSE06 single point, 4 runs (164 atoms): 477 to 692 s each on 16 vCPUs (AMD EPYC, Intel Xeon)."]}